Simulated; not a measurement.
{"formula": "ScRuAl2", "space_group": "P2_1/m", "property": "Bader charges", "method": {"name": "r²SCAN, with Bader's analysis of the density", "program": "our DFT code", "known_error": "In our tests on over 100 crystals, our DFT code's and VASP's mean charges of an element differed by 0.01 e in the median, and by about 0.3 e at most, in perchlorates, where our DFT code's match a calculation with all the electrons."}, "notes": ["A Bader charge is not an oxidation state: in a salt it's usually smaller, and in an alloy it also counts how the atoms share the space.", "Our own script averages the atoms' charges, and gives any maximum of the density on a bond between two like atoms of a non-metal or metalloid to those atoms.", "Electrons between the atoms, as in an electride, count as an atom's unless the density has a maximum there."], "values": {"mean_charges_e": {"Sc": 1.54, "Ru": -3.51, "Al": 0.99}, "mean_basin_volumes_Å3": {"Sc": 11.4, "Ru": 31.9, "Al": 11.8}}, "structure": {"cell": {"a": 4.385, "b": 6.215, "c": 5.157, "beta": 107.89}, "sites": [["Sc", "2e", 0.0522, 0.25, 0.1428], ["Ru", "2e", 0.868, 0.25, 0.6021], ["Al", "4f", 0.406, 0.0461, 0.7211]], "relaxed_in": "r²SCAN", "starting_structure": "a calculated one from the Alexandria database"}, "ground_state": {"method": "r²SCAN", "program": "our DFT code", "energy_above_hull_meV_per_atom": 95, "magnetic_order": "none"}, "run_times": {"this_property": ["Our DFT code, r²SCAN single point with Bader charges (8 atoms, 660 k-points): 12 s on 16 vCPUs (Intel Xeon)."]}}